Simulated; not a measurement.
{"formula": "Zr2PtAu3", "space_group": "P4mm", "property": "Bader charges", "method": {"name": "r²SCAN, with Bader's analysis of the density", "program": "our DFT code", "known_error": "In our tests on over 100 crystals, our DFT code's and VASP's mean charges of an element differed by 0.01 e in the median, and by about 0.3 e at most, in perchlorates, where our DFT code's match a calculation with all the electrons."}, "notes": ["Sites are numbered by element in the order of the structure's list, and are given only where an element's atoms differ by 0.05 e or more.", "A Bader charge is not an oxidation state: in a salt it's usually smaller, and in an alloy it also counts how the atoms share the space.", "Our own script averages the atoms' charges, and gives any maximum of the density on a bond between two like atoms of a non-metal or metalloid to those atoms.", "Electrons between the atoms, as in an electride, count as an atom's unless the density has a maximum there.", "The values leave out spin–orbit coupling."], "structure": {"cell": {"a": 3.557, "c": 8.715}, "sites": [["Zr", "1a", 0, 0, 0], ["Zr", "1b", 0.5, 0.5, 0.4867], ["Pt", "1a", 0, 0, 0.3339], ["Au", "1a", 0, 0, 0.663], ["Au", "1b", 0.5, 0.5, 0.1621], ["Au", "1b", 0.5, 0.5, 0.8288]], "relaxed_in": "r²SCAN", "starting_structure": "a calculated one from the Open Quantum Materials Database"}, "values": {"mean_charges_e": {"Zr": 1.86, "Pt": -1.1, "Au": -0.87}, "charges_of_unlike_sites_e": {"Au1": -0.82, "Au2": -0.91, "Au3": -0.89}, "mean_basin_volumes_Å3": {"Zr": 12.8, "Pt": 21.3, "Au": 21.1}}, "ground_state": {"method": "r²SCAN", "program": "our DFT code", "energy_above_hull_meV_per_atom": 0, "magnetic_order": "none"}, "run_times": {"this_property": ["Our DFT code, r²SCAN single point with Bader charges (6 atoms, 784 k-points): 22 s on 4 vCPUs (AMD EPYC)."]}}